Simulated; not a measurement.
{"material": "amorphous Ge₀.₇Hf₀.₃O₂ on monolayer MoTe₂", "family": "amorphous insulators on monolayer channels", "design": {"channel": "MoTe2", "host": "Ge", "guest": "Hf", "share": 0.3, "nitrogen": 0}, "what": "one periodic stack of amorphous Ge₀.₇Hf₀.₃O₂ and monolayer MoTe₂, with two interfaces", "formula": "Hf15Mo12Ge35H8O104Te24", "method": "A stack is periodic, with one perfect trigonal prismatic sheet of 12 formula units between the two faces of a film of the insulator. The film was melted and quenched alone by the learned potential PET-MAD, with every mass set to 25 u, and four hydrogens on each face, which extra anions balance (two H₂O in an oxide). Restraints kept it within 21 Å, the anions apart, and each hydrogen on an anion near its face. That potential, with D3's dispersion, laid the sheet on the film and set the stack's height. Then r²SCAN+rVV10 relaxed its atoms for up to about eight steps at Γ, and r²SCAN at one other k-point lined up the sheet and the film's middle by the potentials at their atoms. The insulator's edges are medians over 6 cells of the glass alone, which PET-MAD quenched and r²SCAN relaxed. They are from PBE0 with 1/ε∞ of exact exchange, in one snapshot of PET-MAD's zero-point and 300 K vibrations. The sheet is cut from the 2H crystal, as r²SCAN+rVV10 relaxes that. Its edges are the free sheet's in HSE06, each moved as spin–orbit coupling moves r²SCAN's. The code is our DFT code, but for the crystal, the spin–orbit shifts and the glass's ε∞, which are VASP's.", "check_against_measurements": {"summary": "This method failed its check, against 20 barriers for holes by photoemission on MoS₂ and WS₂ of one or more layers. A change of insulator was 1.31 eV off (root mean square), where 0.5 was allowed and predicting no change gives 1.28. The values were 1.0 eV off, and the worst, one each of TiO₂ and ZnO, 2.5 eV. Three changes of channel on silica were 0.95 eV off, against 0.57. Six conduction edges by internal photoemission were from 0.4 eV too low to 1.4 eV too high. These figures are from before hydrogen was tethered to the anions in the melt. The channel's gap, which the barrier for electrons subtracts, is unchecked, as are the density, the permittivity and the bonds.", "properties": {}}, "caveats": ["The barriers rest on the dipoles of the film's faces, which the potential and the assumed amount of hydrogen set, and the standard errors leave that out. The potential feels no long-range field, and nothing keeps a film unpolarised. So a stack's barriers are for the film's middle, between faces whose own can differ by 2 eV. An insulator that is grown on a sheet may meet it quite differently, and its screening of the sheet's gap isn't included.", "A stack has a gap if r²SCAN gives it over 0.3 eV at its one k-point. The others are averaged in, and the mean is unsound if they are the majority.", "By our own rule, a cell is partly crystallised if its cations' strongest Bragg peak is over half a perfect crystal's. Glassy ones have 0.15 to 0.4 of it, and some lie between.", "The hybrid's gaps of these glasses can miss those of real films by about 2 eV either way. Silica's is 9.9 eV against a measured 8.9 (Afanas'ev and Stesmans, 2000).", "The quick quench leaves defects in some films, such as molecules of water, or silicon with under four anions."], "this_stack": {"electron_barrier_ev": 0.136, "hole_barrier_ev": 5.08, "r2scan_gap_at_one_k_point_ev": 0.82}, "mean_of_all_stacks": {"electron_barrier_ev": 0.356, "hole_barrier_ev": 4.856, "percent_with_a_gap": 93.75}, "partly_crystallised": false, "strongest_bragg_peak_of_the_cations": 0.173, "closest_pair_across_without_hydrogen": {"atoms": "Te–O", "angstrom": 3.22}, "hydrogens_on_no_anion": 0, "oxygens_with_two_or_more_hydrogens": 0, "quench_ps": 15.0, "structure_from_learned_potential": {"lattice_angstrom": [[12.271, 0.0, 0.0], [-6.135, 10.627, 0.0], [0.0, 0.0, 27.513]], "sites_fractional": [["Mo", 0.1668, 0.6513, 0.0579], ["Te", 0.8338, 0.3198, 0.993], ["Te", 0.8328, 0.3161, 0.1229], ["Mo", 0.3337, 0.9857, 0.0581], ["Te", 0.9999, 0.6528, 0.9936], ["Te", 0.0017, 0.6522, 0.1242], ["Mo", 0.167, 0.152, 0.0589], ["Te", 0.8349, 0.8201, 0.9957], ["Te", 0.8344, 0.8203, 0.125], ["Mo", 0.3347, 0.4867, 0.0586], ["Te", 0.0004, 0.1514, 0.9934], ["Te", 0.001, 0.1537, 0.1242], ["Mo", 0.5023, 0.8186, 0.0575], ["Te", 0.1685, 0.4857, 0.9926], ["Te", 0.1668, 0.4856, 0.1235], ["Mo", 0.5017, 0.3202, 0.0584], ["Te", 0.166, 0.985, 0.9935], ["Te", 0.1689, 0.9864, 0.1244], ["Mo", 0.6676, 0.6524, 0.0598], ["Te", 0.3339, 0.319, 0.9935], ["Te", 0.3347, 0.3196, 0.1238], ["Mo", 0.8337, 0.987, 0.0593], ["Te", 0.5027, 0.6513, 0.993], ["Te", 0.5004, 0.6534, 0.1242], ["Mo", 0.6664, 0.1512, 0.0577], ["Te", 0.334, 0.8188, 0.9929], ["Te", 0.3353, 0.8178, 0.1221], ["Mo", 0.834, 0.4859, 0.0589], ["Te", 0.5001, 0.1529, 0.9929], ["Te", 0.5004, 0.1522, 0.1231], ["Mo", 0.0016, 0.8195, 0.0596], ["Te", 0.6684, 0.4872, 0.9936], ["Te", 0.6679, 0.4852, 0.1247], ["Mo", 0.0011, 0.3191, 0.058], ["Te", 0.6687, 0.9854, 0.9924], ["Te", 0.6657, 0.9856, 0.1238], ["Ge", 0.1324, 0.2441, 0.5729], ["O", 0.7239, 0.3695, 0.8251], ["Ge", 0.0908, 0.3219, 0.6729], ["Ge", 0.3273, 0.9005, 0.623], ["Ge", 0.4303, 0.9058, 0.4891], ["O", 0.0633, 0.1581, 0.2883], ["O", 0.6315, 0.9761, 0.3258], ["O", 0.6422, 0.6642, 0.4458], ["Ge", 0.5425, 0.8201, 0.304], ["Ge", 0.9041, 0.4069, 0.2642], ["O", 0.7671, 0.2721, 0.2884], ["Ge", 0.0226, 0.9923, 0.5134], ["Ge", 0.0435, 0.3803, 0.4849], ["O", 0.1244, 0.7736, 0.2815], ["O", 0.8815, 0.9951, 0.5198], ["Hf", 0.3109, 0.4182, 0.7635], ["O", 0.4443, 0.7775, 0.3566], ["O", 0.1357, 0.2962, 0.5113], ["Ge", 0.7626, 0.7382, 0.8613], ["Ge", 0.8137, 0.4517, 0.7741], ["O", 0.3046, 0.9746, 0.6758], ["O", 0.6795, 0.7573, 0.7164], ["O", 0.1541, 0.0702, 0.697], ["O", 0.8955, 0.5174, 0.6276], ["O", 0.1178, 0.8649, 0.4288], ["O", 0.8585, 0.4665, 0.2165], ["O", 0.2381, 0.6986, 0.8142], ["O", 0.9108, 0.4036, 0.4612], ["O", 0.7963, 0.3574, 0.7243], ["O", 0.7825, 0.686, 0.6366], ["Hf", 0.817, 0.0818, 0.6549], ["O", 0.5126, 0.4979, 0.6098], ["O", 0.6147, 0.7333, 0.2918], ["O", 0.9849, 0.5206, 0.3083], ["O", 0.6869, 0.9113, 0.426], ["O", 0.7765, 0.2156, 0.5394], ["O", 0.7256, 0.8394, 0.8927], ["O", 0.9619, 0.1996, 0.5861], ["O", 0.6263, 0.6108, 0.8394], ["Hf", 0.7429, 0.2175, 0.467], ["Ge", 0.2976, 0.4026, 0.3594], ["Hf", 0.6458, 0.6189, 0.7668], ["Ge", 0.7924, 0.249, 0.3498], ["Hf", 0.293, 0.6378, 0.4071], ["O", 0.9618, 0.1957, 0.6972], ["O", 0.6801, 0.9846, 0.6964], ["O", 0.2465, 0.2999, 0.4092], ["Ge", 0.1056, 0.6537, 0.7762], ["O", 0.3097, 0.3016, 0.5544], ["O", 0.0578, 0.7629, 0.7931], ["O", 0.7756, 0.2376, 0.6399], ["O", 0.8104, 0.6511, 0.2383], ["Ge", 0.6883, 0.2887, 0.6768], ["O", 0.4175, 0.9895, 0.4083], ["O", 0.9146, 0.2075, 0.4764], ["Hf", 0.908, 0.3857, 0.5931], ["Hf", 0.7207, 0.4775, 0.3892], ["O", 0.0745, 0.9927, 0.7922], ["O", 0.3795, 0.3635, 0.318], ["O", 0.4893, 0.9472, 0.6315], ["O", 0.0415, 0.4352, 0.5426], ["Ge", 0.2416, 0.9284, 0.2702], ["O", 0.3247, 0.9406, 0.2152], ["O", 0.0614, 0.6542, 0.4933], ["Hf", 0.558, 0.9473, 0.3945], ["O", 0.4838, 0.4228, 0.4788], ["Ge", 0.752, 0.8178, 0.4279], ["O", 0.8036, 0.3836, 0.3751], ["O", 0.4448, 0.849, 0.545], ["Hf", 0.2167, 0.0727, 0.632], ["O", 0.3026, 0.5435, 0.6082], ["O", 0.3372, 0.0783, 0.7667], ["O", 0.8106, 0.7974, 0.3709], ["O", 0.8316, 0.7909, 0.8024], ["Ge", 0.9749, 0.8416, 0.3932], ["O", 0.1758, 0.6755, 0.3723], ["O", 0.8272, 0.5824, 0.4463], ["O", 0.6447, 0.3821, 0.6427], ["O", 0.4836, 0.4854, 0.7449], ["O", 0.9112, 0.8869, 0.2794], ["Ge", 0.1192, 0.8133, 0.4904], ["Ge", 0.2046, 0.095, 0.757], ["Ge", 0.4616, 0.969, 0.2496], ["O", 0.3024, 0.5096, 0.8199], ["O", 0.8654, 0.9494, 0.6494], ["Hf", 0.7543, 0.5358, 0.6022], ["Ge", 0.4427, 0.2717, 0.3393], ["Ge", 0.9, 0.5321, 0.4872], ["O", 0.939, 0.8156, 0.7121], ["O", 0.0691, 0.9842, 0.3621], ["O", 0.035, 0.8586, 0.5282], ["O", 0.5415, 0.3458, 0.3886], ["O", 0.1773, 0.4077, 0.327], ["Hf", 0.2239, 0.6072, 0.6615], ["Ge", 0.0485, 0.0117, 0.3002], ["O", 0.1754, 0.272, 0.6343], ["O", 0.2076, 0.4343, 0.711], ["O", 0.3802, 0.5501, 0.3846], ["Ge", 0.4546, 0.6017, 0.5912], ["Hf", 0.5324, 0.8304, 0.7237], ["O", 0.3762, 0.226, 0.6389], ["O", 0.3855, 0.1845, 0.4709], ["O", 0.512, 0.2435, 0.2889], ["Ge", 0.4407, 0.3378, 0.5943], ["O", 0.1474, 0.0869, 0.4729], ["O", 0.7214, 0.0083, 0.583], ["O", 0.1793, 0.0274, 0.2675], ["O", 0.7065, 0.553, 0.3301], ["Ge", 0.53, 0.3088, 0.4927], ["Hf", 0.2724, 0.2747, 0.4759], ["O", 0.1681, 0.4864, 0.4475], ["O", 0.4501, 0.9262, 0.7456], ["O", 0.382, 0.9719, 0.3038], ["Ge", 0.8133, 0.8056, 0.6768], ["Ge", 0.9784, 0.8383, 0.773], ["O", 0.2331, 0.7409, 0.619], ["O", 0.5508, 0.1711, 0.7029], ["O", 0.9278, 0.2359, 0.3506], ["Ge", 0.04, 0.2815, 0.3038], ["O", 0.9989, 0.3391, 0.2519], ["O", 0.5403, 0.3082, 0.5559], ["Ge", 0.0674, 0.672, 0.3317], ["O", 0.9109, 0.8722, 0.4493], ["O", 0.1027, 0.0824, 0.5714], ["Hf", 0.7651, 0.7168, 0.2986], ["O", 0.6984, 0.5858, 0.5377], ["Hf", 0.2944, 0.0362, 0.4218], ["O", 0.1429, 0.6462, 0.717], ["O", 0.5025, 0.7363, 0.7869], ["O", 0.8705, 0.7169, 0.8959], ["O", 0.9702, 0.513, 0.7942], ["Ge", 0.5611, 0.8925, 0.5897], ["O", 0.2391, 0.2422, 0.7771], ["O", 0.6617, 0.3239, 0.4655], ["O", 0.4737, 0.6128, 0.5268], ["O", 0.5962, 0.0958, 0.2261], ["O", 0.5798, 0.0381, 0.4766], ["O", 0.5645, 0.7587, 0.6096], ["O", 0.0581, 0.428, 0.6424], ["O", 0.269, 0.9766, 0.587], ["O", 0.7609, 0.5548, 0.7571], ["O", 0.4257, 0.7348, 0.8812], ["O", 0.958, 0.7088, 0.3588], ["O", 0.4128, 0.7899, 0.4476], ["O", 0.3947, 0.6978, 0.689], ["O", 0.2873, 0.9131, 0.4916], ["O", 0.8312, 0.4711, 0.5432], ["O", 0.4721, 0.8308, 0.2495], ["Ge", 0.5869, 0.5847, 0.501], ["O", 0.6985, 0.1435, 0.3956], ["O", 0.323, 0.1318, 0.3631], ["Ge", 0.8516, 0.1186, 0.5378], ["Ge", 0.4185, 0.0392, 0.7244], ["Ge", 0.3648, 0.672, 0.8232], ["H", 0.6496, 0.1554, 0.2512], ["H", 0.5482, 0.3165, 0.2681], ["H", 0.8773, 0.7199, 0.2207], ["H", 0.8402, 0.5337, 0.2277], ["H", 0.9237, 0.7003, 0.8748], ["H", 0.7753, 0.3524, 0.8466], ["H", 0.6394, 0.8166, 0.8849], ["H", 0.375, 0.7656, 0.896]]}, "structure_after_r2scan": {"lattice_angstrom": [[12.271, 0.0, 0.0], [-6.135, 10.627, 0.0], [0.0, 0.0, 27.513]], "sites_fractional": [["Mo", 0.1721, 0.6274, 0.0567], ["Te", 0.8551, 0.3111, 0.9981], ["Te", 0.855, 0.3104, 0.1164], ["Mo", 0.3549, 0.9946, 0.0565], ["Te", 0.0216, 0.6441, 0.9886], ["Te", 0.0237, 0.6463, 0.1249], ["Mo", 0.1713, 0.1278, 0.0568], ["Te", 0.8563, 0.813, 0.9988], ["Te", 0.8561, 0.811, 0.1161], ["Mo", 0.3552, 0.4947, 0.057], ["Te", 0.0209, 0.1442, 0.9887], ["Te", 0.0223, 0.1449, 0.1257], ["Mo", 0.5392, 0.8109, 0.0565], ["Te", 0.1885, 0.4773, 0.9885], ["Te", 0.1886, 0.4782, 0.1255], ["Mo", 0.5372, 0.311, 0.0568], ["Te", 0.1884, 0.9785, 0.9881], ["Te", 0.1889, 0.9783, 0.1251], ["Mo", 0.672, 0.6279, 0.0571], ["Te", 0.3544, 0.3113, 0.9976], ["Te", 0.3544, 0.3111, 0.1162], ["Mo", 0.8553, 0.9951, 0.0575], ["Te", 0.5222, 0.6434, 0.9885], ["Te", 0.5221, 0.645, 0.1254], ["Mo", 0.6715, 0.1281, 0.0573], ["Te", 0.3549, 0.8106, 0.9979], ["Te", 0.3562, 0.8112, 0.1153], ["Mo", 0.8553, 0.4943, 0.0573], ["Te", 0.5222, 0.145, 0.9886], ["Te", 0.5203, 0.1449, 0.1249], ["Mo", 0.0398, 0.8121, 0.0567], ["Te", 0.6883, 0.4773, 0.989], ["Te", 0.6875, 0.4768, 0.1252], ["Mo", 0.0386, 0.311, 0.0572], ["Te", 0.6892, 0.9795, 0.989], ["Te", 0.6875, 0.977, 0.1254], ["Ge", 0.1143, 0.2443, 0.5726], ["O", 0.7103, 0.3896, 0.8224], ["Ge", 0.0773, 0.3236, 0.6736], ["Ge", 0.3094, 0.9057, 0.6219], ["Ge", 0.4261, 0.9248, 0.4807], ["O", 0.0873, 0.1676, 0.2986], ["O", 0.6357, 0.9596, 0.3264], ["O", 0.641, 0.6681, 0.4467], ["Ge", 0.5492, 0.8039, 0.3044], ["Ge", 0.9166, 0.4132, 0.2662], ["O", 0.7729, 0.2829, 0.2893], ["Ge", 0.0073, 0.9928, 0.5118], ["Ge", 0.0387, 0.3858, 0.4853], ["O", 0.1446, 0.7688, 0.2835], ["O", 0.8698, 0.0041, 0.518], ["Hf", 0.3013, 0.422, 0.7638], ["O", 0.4436, 0.7636, 0.3555], ["O", 0.1214, 0.2927, 0.5106], ["Ge", 0.7488, 0.7262, 0.8609], ["Ge", 0.8024, 0.4605, 0.7705], ["O", 0.2892, 0.9789, 0.6755], ["O", 0.6689, 0.7648, 0.7142], ["O", 0.1451, 0.0822, 0.6991], ["O", 0.8801, 0.5151, 0.6289], ["O", 0.1074, 0.8553, 0.4348], ["O", 0.8786, 0.4746, 0.2176], ["O", 0.228, 0.7005, 0.8131], ["O", 0.9167, 0.4216, 0.4626], ["O", 0.7816, 0.3567, 0.7236], ["O", 0.7746, 0.6927, 0.6356], ["Hf", 0.8023, 0.0852, 0.652], ["O", 0.5026, 0.5049, 0.6086], ["O", 0.6297, 0.7235, 0.2965], ["O", 0.9781, 0.5167, 0.3159], ["O", 0.6805, 0.9095, 0.4249], ["O", 0.7698, 0.2289, 0.5347], ["O", 0.7282, 0.8371, 0.8924], ["O", 0.9453, 0.2028, 0.5845], ["O", 0.6095, 0.6098, 0.8354], ["Hf", 0.7413, 0.2295, 0.4589], ["Ge", 0.3022, 0.4013, 0.363], ["Hf", 0.6341, 0.6237, 0.7639], ["Ge", 0.79, 0.241, 0.3481], ["Hf", 0.2968, 0.6359, 0.4085], ["O", 0.9442, 0.1984, 0.6959], ["O", 0.6637, 0.9872, 0.6921], ["O", 0.2432, 0.2893, 0.4096], ["Ge", 0.0995, 0.6609, 0.774], ["O", 0.2988, 0.3074, 0.5552], ["O", 0.0674, 0.783, 0.784], ["O", 0.7597, 0.2409, 0.6376], ["O", 0.8261, 0.6565, 0.2397], ["Ge", 0.6742, 0.2918, 0.6757], ["O", 0.404, 0.9853, 0.418], ["O", 0.9062, 0.2162, 0.4725], ["Hf", 0.8964, 0.3874, 0.592], ["Hf", 0.7263, 0.4748, 0.3924], ["O", 0.0615, 0.9971, 0.793], ["O", 0.3795, 0.3613, 0.3197], ["O", 0.4722, 0.9552, 0.6261], ["O", 0.0361, 0.437, 0.5438], ["Ge", 0.2598, 0.9268, 0.275], ["O", 0.3395, 0.9393, 0.2199], ["O", 0.0621, 0.6639, 0.5035], ["Hf", 0.5509, 0.9389, 0.3916], ["O", 0.4745, 0.4252, 0.4793], ["Ge", 0.751, 0.8214, 0.4296], ["O", 0.7923, 0.3584, 0.3861], ["O", 0.4384, 0.8629, 0.5372], ["Hf", 0.1995, 0.0799, 0.6334], ["O", 0.2895, 0.5433, 0.6054], ["O", 0.3277, 0.0834, 0.7669], ["O", 0.8157, 0.793, 0.376], ["O", 0.822, 0.7854, 0.8021], ["Ge", 0.9762, 0.8396, 0.398], ["O", 0.1761, 0.6751, 0.377], ["O", 0.8401, 0.5971, 0.4449], ["O", 0.6299, 0.387, 0.6429], ["O", 0.4717, 0.4896, 0.7424], ["O", 0.9265, 0.8964, 0.2893], ["Ge", 0.1172, 0.8226, 0.4988], ["Ge", 0.1944, 0.1001, 0.7595], ["Ge", 0.4757, 0.9584, 0.2515], ["O", 0.2946, 0.5151, 0.8193], ["O", 0.8537, 0.9549, 0.6464], ["Hf", 0.744, 0.5402, 0.6027], ["Ge", 0.4486, 0.2748, 0.3408], ["Ge", 0.9046, 0.5458, 0.49], ["O", 0.93, 0.8273, 0.711], ["O", 0.0868, 0.988, 0.371], ["O", 0.0187, 0.8608, 0.5311], ["O", 0.5435, 0.3576, 0.3901], ["O", 0.1806, 0.4133, 0.3344], ["Hf", 0.2136, 0.6099, 0.6586], ["Ge", 0.0685, 0.0182, 0.3078], ["O", 0.1573, 0.2695, 0.6341], ["O", 0.1976, 0.4347, 0.7103], ["O", 0.3862, 0.5437, 0.392], ["Ge", 0.4427, 0.6073, 0.589], ["Hf", 0.5199, 0.8323, 0.7211], ["O", 0.3629, 0.2295, 0.6386], ["O", 0.3789, 0.188, 0.4715], ["O", 0.5243, 0.2461, 0.2929], ["Ge", 0.4302, 0.343, 0.5947], ["O", 0.1436, 0.0863, 0.4744], ["O", 0.7064, 0.016, 0.5801], ["O", 0.1963, 0.0256, 0.2762], ["O", 0.7295, 0.5497, 0.3315], ["Ge", 0.5231, 0.313, 0.4931], ["Hf", 0.2648, 0.2773, 0.4782], ["O", 0.1696, 0.4864, 0.4494], ["O", 0.4348, 0.9261, 0.7424], ["O", 0.402, 0.9657, 0.3082], ["Ge", 0.8039, 0.8132, 0.6755], ["Ge", 0.9687, 0.8429, 0.7723], ["O", 0.2209, 0.7451, 0.6175], ["O", 0.5374, 0.1724, 0.7014], ["O", 0.926, 0.2299, 0.3519], ["Ge", 0.0486, 0.2838, 0.3089], ["O", 0.0103, 0.3429, 0.2573], ["O", 0.5299, 0.3128, 0.5564], ["Ge", 0.0738, 0.6728, 0.3338], ["O", 0.9103, 0.8852, 0.4523], ["O", 0.0868, 0.0851, 0.5705], ["Hf", 0.7872, 0.7173, 0.3012], ["O", 0.6901, 0.589, 0.5369], ["Hf", 0.2751, 0.0383, 0.424], ["O", 0.1362, 0.6443, 0.7155], ["O", 0.4895, 0.7378, 0.7836], ["O", 0.8426, 0.6806, 0.8927], ["O", 0.9581, 0.5254, 0.7914], ["Ge", 0.5442, 0.9004, 0.5845], ["O", 0.2324, 0.248, 0.78], ["O", 0.6595, 0.337, 0.4667], ["O", 0.4618, 0.6143, 0.5246], ["O", 0.617, 0.0814, 0.2312], ["O", 0.5881, 0.0506, 0.4734], ["O", 0.5498, 0.7669, 0.6048], ["O", 0.0462, 0.4291, 0.6416], ["O", 0.2428, 0.9771, 0.5878], ["O", 0.749, 0.5606, 0.7505], ["O", 0.4311, 0.7487, 0.8776], ["O", 0.97, 0.7243, 0.3552], ["O", 0.4109, 0.7937, 0.4454], ["O", 0.3855, 0.7011, 0.6847], ["O", 0.2809, 0.9273, 0.4955], ["O", 0.8257, 0.4803, 0.5439], ["O", 0.4792, 0.8161, 0.2505], ["Ge", 0.5772, 0.587, 0.5008], ["O", 0.6847, 0.1309, 0.3899], ["O", 0.336, 0.1317, 0.3646], ["Ge", 0.8349, 0.1246, 0.5351], ["Ge", 0.4044, 0.0416, 0.7235], ["Ge", 0.3572, 0.6778, 0.8229], ["H", 0.6496, 0.1566, 0.2513], ["H", 0.5783, 0.322, 0.2749], ["H", 0.8619, 0.7131, 0.2123], ["H", 0.8599, 0.5421, 0.2277], ["H", 0.8404, 0.6086, 0.8771], ["H", 0.7331, 0.3348, 0.8391], ["H", 0.6425, 0.8199, 0.8874], ["H", 0.3786, 0.7586, 0.9016]]}, "definitions": "The barrier for holes is the channel's valence edge less the insulator's, and that for electrons is the insulator's conduction edge less the channel's. By our own rule, the glass's valence edge passes over one filled level for every 20 anions, which in oxides usually puts it 0.2 to 0.7 eV under the highest, and with nitrogen can put it further. Its conduction edge passes over up to as many empty levels that are spread over fewer than ten atoms.", "run_times": ["r²SCAN and HSE06 on the channel in our DFT code, 2 runs (3 to 12 atoms): 17 to 235 s each on 16 vCPUs (AMD EPYC, Intel Xeon).", "melt, quench and vibrations of the glass with PET-MAD, 6 runs (111 atoms): 2,242 to 2,909 s each on 4 vCPUs (AMD EPYC).", "r²SCAN relaxation of the glass in our DFT code, 6 runs (111 atoms): 162 to 898 s each on 16 vCPUs (AMD EPYC).", "levels of the glass in our DFT code, once with HSE06 and twice with dielectric-dependent PBE0, 6 runs (111 atoms): 508 to 974 s each on 16 vCPUs (AMD EPYC).", "melt and quench of the film with PET-MAD, 16 runs (162 atoms): 1,627 to 1,963 s each on 4 vCPUs (AMD EPYC, Intel Xeon).", "relaxation of the sheet on the film with PET-MAD and D3, 16 runs (198 atoms): 439 to 811 s each on 4 vCPUs (AMD EPYC, Intel Xeon).", "r²SCAN+rVV10 relaxation of the stack in our DFT code, 16 runs (198 atoms): 137 to 409 s each on 16 vCPUs (AMD EPYC)."]}